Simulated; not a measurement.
{"formula": "CoP", "space_group": "Pnma", "property": "relaxed structure and ground state", "method": {"name": "BLYP", "program": "dft", "in_general": "The crystal is relaxed with density functional theory in a plane-wave PAW code, using BLYP, a GGA functional, with spin. DFT starts from a learned potential's guess (PET-MAD or PET-OMat) where that lies near the starting structure, and from the starting structure too where the guess goes far. A few collinear magnetic orders are tried wherever a moment survives, and the relaxation keeps the starting symmetry unless such an order lowers it. All this is at 0 K, for perfectly ordered crystals, without zero-point energy, spin–orbit coupling, a Hubbard U or long-range dispersion forces."}, "values": {"volume_Å3_per_atom": 12.27, "density_g_per_cm3": 6.08, "formation_energy_eV_per_atom": -0.388, "band_gap_eV": 0.0, "magnetic_order": "none"}, "structure": {"cell": {"a": 5.176, "b": 3.344, "c": 5.673}, "sites": [["Co", "4c", -0.0065, 0.25, 0.2002], ["P", "4c", 0.1994, 0.25, 0.5841]], "relaxed_in": "BLYP", "starting_structure": "a measured one from the Crystallography Open Database", "before_relaxation": {"space_group": "Pnma", "cell": {"a": 5.076, "b": 3.281, "c": 5.599}, "sites": [["Co", "4c", 0.005, 0.25, 0.2], ["P", "4c", 0.19, 0.25, 0.57]]}}, "measured": ["Measured at an unlisted temperature: a = 5.076 Å, b = 3.281 Å and c = 5.599 Å (Wyckoff, Crystal Structures, volume 1, 1963; COD 9008928). The relaxed volume is 5.3% larger. In the measured cell, the relaxed fractional coordinates put every atom within 0.10 Å of its measured place. One P atom's 2 nearest P in the measured crystal lie at a mean of 2.65 Å, and in the relaxed one the same atoms lie at a mean of 2.82 Å. Either the calculation or the measurement may be at fault, since published coordinates are often much less sure than the cell."], "notes_on_the_results": {"notes": ["Relaxed CoP: space group Pnma, 8 atoms in the primitive cell, 12.27 Å³ per atom, 6.08 g/cm³", "Neighbours: Co has 6 P at 2.22 to 2.42 Å and 4 Co (2 at 2.65 and 2 at 2.82 Å) [CoP₆ octahedron, angles 73 to 105°]. P has 6 Co at 2.22 to 2.42 Å.", "Formation energy: −0.388 eV per atom, from ferromagnetic hcp Co (space group P6_3/mmc) and black P (space group Cmce; measured enthalpies usually start from red P or else from white P, which lies higher).", "Magnetism: no moments. No lower state came from starting with parallel or opposed spins.", "Band gap (BLYP): none, so it is a metal. The density of states at the Fermi level, averaged over about 0.1 eV, is 0.65 per eV per atom."]}, "run_times": {"this_calculation": ["BLYP single point, 9 runs (8 atoms): from 6 s (90 k-points, spin-polarised) to 17 s (320 k-points, spin-polarised, light settings) on 4 vCPUs, summing to 1.8 min.", "BLYP single point, 2 runs (16 atoms, 160 k-points, spin-polarised, light settings): 7 to 10 s each on 16 vCPUs.", "BLYP relaxation (8 atoms, 400 k-points, 7 steps): 11 s on 4 vCPUs (AMD EPYC).", "BLYP single point with band energies (8 atoms, 450 k-points, bands at 360 k-points): 18 s on 4 vCPUs (Intel Xeon).", "Together these used 14 vCPU-minutes."]}}